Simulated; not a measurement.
{"formula": "HoSe2", "space_group": "P4/nmm", "property": "band gap", "method": {"name": "HSE06, without phonons or spin–orbit coupling", "program": "our DFT code", "known_error": "In our tests HSE06 closed several narrow gaps, of up to 0.3 eV, and an optical one of 0.75 eV. A zero can also be false where the real crystal has a lower symmetry."}, "notes": ["The calculation keeps the crystal's symmetry, so it could miss a gap that needs orbitals or charges to order, or atoms to pair.", "The remaining notes are on the crystal's structure and ground state.", "A real form can lie above another if it is made at high pressure or temperature. DFT can also misrank two forms, as r²SCAN puts rutile above anatase, and hcp Co above bcc.", "Ho is calculated as trivalent, with its 4f electrons held in the core, so their moment and levels are left out. Its PAW file is pslibrary's, regenerated with an added f projector that was set by agreement with VASP."], "values": {"band_gap_eV": 0.0}, "structure": {"origin_choice": 2, "cell": {"a": 4.048, "c": 8.239}, "sites": [["Ho", "2c", 0.25, 0.25, 0.2731], ["Se", "2a", 0.75, 0.25, 0], ["Se", "2c", 0.25, 0.25, 0.6303]], "relaxed_in": "r²SCAN", "starting_structure": "a calculated one from the Materials Project"}, "ground_state": {"method": "r²SCAN", "program": "our DFT code", "energy_above_hull_meV_per_atom": 49, "band_gap_eV": 0.0, "magnetic_order_without_4f_moments": "none"}, "notes_on_the_results": {"notes": ["The remaining notes are on the crystal's structure and ground state.", "Another structure of this formula, one built by analogy with a form of PmSe₂, in space group P2_1/c, lies 17 meV per atom below the crystal."]}, "run_times": {"this_property": ["Our DFT code, HSE06 single point with band energies (6 atoms, 128 k-points, bands at 3 k-points): 32 s on 16 vCPUs (AMD EPYC)."]}}